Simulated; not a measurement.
{"material": "amorphous SiO₂/largely crystalline HfO₂ with an oxide layer of 75% Ce and 25% V", "family": "dipole layers between amorphous silica and largely crystalline hafnia", "design": {"dopant": "V", "codopant": "Ce", "share": 75}, "added_cations_1e14_per_cm2": {"Ce": 5.44, "V": 1.81}, "method": "Learned potentials made this structure. NEP89 quenched the two films, and PET-MAD relaxed them, and then, with every mass set to 25 u, melted the middle of the stack at 5000 K, held it at 3200 K for 4.5 ps, cooled it to 1400 K in 9 ps and then to 100 K, and relaxed it. r²SCAN at 500 eV (PAW, Γ point, dipole correction) then relaxed it for up to 12 steps, towards 0.12 eV/Å. Atoms tagged 0 stayed where the potentials put them, and those tagged 2 moved as one body. The undoped stacks' and crystalline oxides' values were calculated beforehand in the DFT code, with the same PAW files. A threshold shift is the vacuum step of a blank, which is the same stack with a layer of HfO₂, less this stack's.", "check_against_measurements": "This method missed its check: for six elements, differences between mean shifts were 0.32 V off, where 0.25 was allowed and predicting no change gives 0.44. That supports a large change's direction, and not its size. The other quantities are unchecked. No measured shift was compared for Ce. No measured shift was compared for V.", "limits": "There is no silicon channel, gate metal or fixed charge, and the layer was put at the interface by hand. The potentials have no explicit long-range electrostatics. PET-MAD's energies favour large dipoles more than r²SCAN's do, so it probably exaggerates differences between layers. The slab's free faces can set its gap. The melt's height is fixed by an assumed volume for each oxide, which the added thickness mostly repeats.", "note": "This is one small glass. Its step scatters from glass to glass by 0.6 to 1.2 V, depending on the layer, so only the mean of many is a prediction. A state's shares are as the DFT code divides it among the atoms, and another division would give other shares.", "zero_of_the_shifts": "The blank only adds HfO₂ to HfO₂, which should shift nothing, yet its vacuum step lies 0.26 ± 0.05 V from that of the stack with no layer, for an unknown cause. So the zero of these shifts is unsure by about that much, and those from the blank were mostly more negative than the measured ones.", "threshold_shift_of_all_cells_V": {"mean": -0.461, "standard_error": 0.061, "cells": 122, "mean_from_the_stack_with_no_layer": -0.198}, "r2SCAN": {"vacuum_step_hafnia_less_silica_eV": -0.659, "slab_gap_eV": 1.724, "highest_filled_state_shares": {"O": 0.94, "Si": 0.0, "Hf": 0.05, "V": 0.0, "Ce": 0.01}, "lowest_empty_state_shares": {"O": 0.05, "Si": 0.0, "Hf": 0.0, "V": 0.0, "Ce": 0.95}, "threshold_shift_V": -1.163, "largest_force_left_eV_per_angstrom": 0.048, "dopants": {"Ce": {"effective_coordination_number": 5.15, "oxygen_bond_angstrom": 2.219, "share_of_its_oxygens_on_Si": 0.18, "share_of_its_oxygens_on_Hf": 0.59}, "V": {"effective_coordination_number": 3.79, "oxygen_bond_angstrom": 1.718, "share_of_its_oxygens_on_Si": 0.0, "share_of_its_oxygens_on_Hf": 0.75}}, "Si_O_Si_bridges": 45, "oxygens_on_one_Si": 6, "O_O_bonds": 0}, "structure_from_the_learned_potentials": {"cell_angstrom": [10.5, 10.5, 30.0], "elements": "O O Si O O O O O O Si Si Si Si O O Si O Si O O O Si Si O O Si O O Si O O O O Si O Si Si O O Si O O O O O O O O Si O O O Si O O O O Si Si Si Si O Si Si O O O O O Si O O Hf O O Hf O Hf Hf O O O Hf Hf O O Hf O Hf O Hf O O O Hf O Hf O O O O O Hf O O O O O O O O O O O O O O O O Hf O O Hf Hf O O O Hf O O Hf Hf O O O Hf O O Hf Hf O Hf Hf Hf O O O O O V Ce O Ce Ce O V O O O O O O O O O Ce O Ce Ce", "tags": "1100100101001000111011101110101010011110011010010110010101100001001110102121212121212111222222121111122122221112111121111112112222112222122121221111111111111111111111111", "positions_angstrom": [[0.46, 3.182, 12.893], [4.475, 8.289, 10.111], [0.344, 5.976, 6.393], [9.718, 9.804, 5.582], [4.442, 2.0, 10.394], [4.152, 6.838, 8.08], [7.251, 0.693, 5.466], [9.64, 4.752, 11.164], [0.529, 8.757, 7.7], [6.801, 10.175, 11.617], [0.458, 9.596, 9.072], [3.5, 6.407, 6.653], [5.684, 5.225, 11.915], [6.832, 5.11, 6.943], [0.654, 3.058, 8.125], [5.507, 4.121, 6.812], [6.834, 10.32, 9.989], [9.506, 8.847, 11.455], [7.991, 5.725, 9.317], [6.113, 8.684, 8.086], [1.998, 2.449, 10.166], [5.282, 3.285, 9.867], [8.536, 5.876, 10.845], [4.323, 5.068, 6.196], [8.25, 9.619, 12.132], [1.925, 9.412, 11.58], [10.415, 6.763, 14.39], [5.189, 3.599, 8.32], [0.645, 2.098, 9.407], [5.562, 2.706, 5.94], [7.208, 5.714, 11.74], [8.28, 10.356, 7.669], [6.506, 1.133, 12.334], [6.818, 10.139, 8.352], [4.544, 0.043, 5.55], [3.05, 1.896, 11.245], [4.261, 5.682, 15.954], [5.656, 9.161, 12.179], [9.617, 9.38, 9.929], [5.759, 1.071, 6.103], [3.595, 9.379, 7.7], [4.893, 6.594, 12.304], [6.804, 2.967, 10.402], [9.48, 6.137, 7.323], [3.176, 2.782, 12.556], [8.721, 3.647, 7.673], [3.735, 7.748, 5.691], [1.706, 9.104, 9.997], [0.486, 8.895, 6.066], [9.966, 2.264, 10.508], [0.427, 9.183, 12.227], [1.92, 6.02, 6.871], [4.563, 8.34, 8.504], [8.417, 2.867, 12.541], [1.916, 9.595, 5.621], [4.881, 4.674, 10.623], [0.292, 7.362, 5.497], [4.532, 8.077, 11.714], [6.927, 2.67, 11.996], [8.717, 0.44, 6.198], [3.476, 9.358, 6.072], [0.119, 4.393, 5.914], [10.071, 3.192, 6.908], [9.816, 3.269, 11.798], [9.642, 1.796, 6.196], [0.574, 0.648, 8.696], [3.025, 8.416, 12.254], [2.563, 0.399, 11.701], [5.181, 4.38, 16.018], [8.234, 5.179, 7.81], [9.208, 7.273, 11.29], [5.866, 0.78, 7.699], [6.588, 5.926, 23.007], [2.747, 3.01, 17.252], [4.839, 7.039, 22.716], [3.316, 1.528, 18.901], [6.586, 4.553, 24.48], [4.855, 4.325, 20.38], [1.34, 3.262, 24.108], [3.088, 8.358, 20.708], [3.09, 4.553, 24.478], [6.573, 0.384, 20.905], [8.339, 8.512, 24.103], [6.592, 1.784, 19.275], [1.341, 9.767, 22.521], [4.912, 2.88, 18.877], [8.286, 4.373, 20.414], [10.148, 8.372, 20.669], [3.087, 5.926, 23.005], [3.088, 9.803, 24.479], [10.089, 0.679, 23.003], [10.088, 4.555, 24.48], [3.089, 2.112, 24.534], [6.589, 7.362, 24.532], [1.373, 9.586, 20.393], [1.34, 4.517, 22.524], [8.347, 9.448, 20.406], [8.208, 0.381, 18.975], [8.679, 8.302, 18.631], [6.595, 5.622, 20.833], [2.37, 8.43, 15.708], [8.337, 4.517, 22.525], [8.339, 3.262, 24.107], [10.047, 0.385, 20.82], [10.089, 2.114, 24.532], [3.088, 7.362, 24.53], [4.839, 1.79, 22.717], [10.089, 7.365, 24.531], [3.126, 0.241, 17.164], [10.091, 3.085, 20.748], [3.96, 1.875, 15.015], [8.337, 9.767, 22.519], [0.102, 6.875, 16.941], [6.59, 8.368, 20.297], [6.56, 3.157, 20.759], [8.3, 2.931, 18.97], [8.338, 7.041, 22.716], [3.086, 5.635, 20.886], [3.165, 0.412, 20.742], [10.142, 6.986, 19.15], [9.895, 0.946, 17.151], [5.08, 7.048, 16.184], [1.675, 6.613, 15.408], [6.588, 0.676, 23.007], [1.392, 5.582, 18.92], [2.847, 3.121, 20.206], [10.088, 9.805, 24.473], [1.34, 8.512, 24.104], [4.838, 9.764, 22.522], [1.34, 1.794, 22.716], [9.918, 1.682, 19.166], [1.215, 4.226, 20.494], [4.84, 4.515, 22.522], [6.589, 2.112, 24.533], [6.589, 9.803, 24.478], [4.839, 8.51, 24.106], [10.094, 5.692, 20.846], [8.338, 1.793, 22.716], [3.088, 0.676, 23.008], [3.079, 6.913, 19.235], [1.338, 7.042, 22.715], [4.856, 9.489, 20.374], [10.088, 5.927, 23.008], [4.84, 3.261, 24.105], [6.075, 0.04, 15.363], [4.796, 5.726, 18.928], [3.267, 5.676, 14.626], [1.308, 0.637, 18.954], [6.856, 1.828, 17.081], [9.446, 7.351, 15.712], [2.003, 2.753, 14.337], [7.971, 6.745, 16.035], [6.655, 7.0, 18.455], [5.774, 2.394, 15.312], [4.455, 8.288, 18.593], [1.654, 4.239, 17.435], [1.251, 0.943, 14.949], [9.535, 9.1, 15.675], [6.574, 8.946, 17.329], [5.952, 3.783, 12.806], [1.021, 4.467, 15.877], [8.468, 5.724, 18.856], [2.933, 5.836, 17.062], [1.394, 8.252, 18.782], [5.02, 0.356, 18.872], [4.617, 9.264, 16.433], [0.545, 3.363, 18.438], [1.109, 10.17, 16.602], [7.956, 10.4, 16.696]]}, "structure_after_r2SCAN": {"cell_angstrom": [10.5, 10.5, 30.0], "elements": "O O Si O O O O O O Si Si Si Si O O Si O Si O O O Si Si O O Si O O Si O O O O Si O Si Si O O Si O O O O O O O O Si O O O Si O O O O Si Si Si Si O Si Si O O O O O Si O O Hf O O Hf O Hf Hf O O O Hf Hf O O Hf O Hf O Hf O O O Hf O Hf O O O O O Hf O O O O O O O O O O O O O O O O Hf O O Hf Hf O O O Hf O O Hf Hf O O O Hf O O Hf Hf O Hf Hf Hf O O O O O V Ce O Ce Ce O V O O O O O O O O O Ce O Ce Ce", "tags": "1100100101001000111011101110101010011110011010010110010101100001001110102121212121212111222222121111122122221112111121111112112222112222122121221111111111111111111111111", "positions_angstrom": [[0.431, 3.161, 12.833], [4.462, 8.295, 10.106], [0.344, 5.976, 6.393], [9.718, 9.804, 5.582], [4.395, 1.99, 10.372], [4.152, 6.838, 8.08], [7.251, 0.693, 5.466], [9.588, 4.752, 11.156], [0.529, 8.757, 7.7], [6.783, 10.18, 11.608], [0.458, 9.596, 9.072], [3.5, 6.407, 6.653], [5.639, 5.228, 11.906], [6.832, 5.11, 6.943], [0.654, 3.058, 8.125], [5.507, 4.121, 6.812], [6.824, 10.327, 9.983], [9.487, 8.852, 11.442], [7.978, 5.739, 9.306], [6.113, 8.684, 8.086], [1.955, 2.48, 10.183], [5.245, 3.277, 9.866], [8.497, 5.887, 10.843], [4.323, 5.068, 6.196], [8.24, 9.646, 12.114], [1.908, 9.447, 11.582], [10.24, 6.754, 14.365], [5.189, 3.599, 8.32], [0.624, 2.098, 9.405], [5.562, 2.706, 5.94], [7.154, 5.735, 11.715], [8.28, 10.356, 7.669], [6.464, 1.131, 12.325], [6.818, 10.139, 8.352], [4.544, 0.043, 5.55], [3.016, 1.933, 11.255], [4.067, 5.641, 15.917], [5.656, 9.149, 12.165], [9.611, 9.359, 9.911], [5.759, 1.071, 6.103], [3.595, 9.379, 7.7], [4.841, 6.594, 12.298], [6.765, 2.963, 10.401], [9.48, 6.137, 7.323], [3.167, 2.852, 12.54], [8.721, 3.647, 7.673], [3.735, 7.748, 5.691], [1.711, 9.132, 10.0], [0.486, 8.895, 6.066], [9.914, 2.259, 10.471], [0.405, 9.196, 12.209], [1.92, 6.02, 6.871], [4.563, 8.34, 8.504], [8.38, 2.849, 12.522], [1.916, 9.595, 5.621], [4.84, 4.666, 10.617], [0.292, 7.362, 5.497], [4.513, 8.083, 11.707], [6.884, 2.67, 11.993], [8.717, 0.44, 6.198], [3.476, 9.358, 6.072], [0.119, 4.393, 5.914], [10.071, 3.192, 6.908], [9.766, 3.26, 11.765], [9.642, 1.796, 6.196], [0.574, 0.648, 8.696], [3.018, 8.458, 12.248], [2.511, 0.446, 11.728], [4.956, 4.319, 15.973], [8.234, 5.179, 7.81], [9.169, 7.28, 11.297], [5.866, 0.78, 7.699], [6.42, 5.875, 22.977], [2.582, 2.99, 17.232], [4.671, 6.988, 22.686], [3.149, 1.482, 18.875], [6.419, 4.502, 24.449], [4.68, 4.278, 20.352], [1.173, 3.211, 24.077], [2.923, 8.308, 20.689], [2.922, 4.502, 24.448], [6.405, 0.329, 20.877], [8.172, 8.461, 24.073], [6.42, 1.738, 19.266], [1.174, 9.716, 22.49], [4.74, 2.833, 18.862], [8.123, 4.321, 20.386], [9.983, 8.316, 20.652], [2.92, 5.875, 22.974], [2.921, 9.752, 24.449], [9.921, 0.628, 22.973], [9.921, 4.504, 24.45], [2.921, 2.061, 24.503], [6.421, 7.311, 24.502], [1.202, 9.534, 20.368], [1.173, 4.466, 22.493], [8.185, 9.401, 20.386], [8.038, 0.335, 18.952], [8.524, 8.264, 18.609], [6.429, 5.586, 20.773], [2.183, 8.402, 15.708], [8.169, 4.466, 22.494], [8.172, 3.211, 24.076], [9.88, 0.328, 20.783], [9.921, 2.063, 24.501], [2.92, 7.311, 24.499], [4.671, 1.74, 22.686], [9.921, 7.314, 24.501], [2.973, 0.22, 17.125], [9.931, 3.024, 20.72], [3.802, 1.808, 14.963], [8.169, 9.716, 22.489], [-0.078, 6.834, 16.914], [6.418, 8.324, 20.256], [6.39, 3.119, 20.741], [8.128, 2.885, 18.953], [8.171, 6.99, 22.685], [2.914, 5.585, 20.852], [2.995, 0.363, 20.701], [9.974, 6.943, 19.124], [9.701, 0.914, 17.12], [4.893, 7.003, 16.132], [1.486, 6.592, 15.389], [6.421, 0.625, 22.976], [1.227, 5.523, 18.882], [2.67, 3.07, 20.175], [9.92, 9.754, 24.442], [1.172, 8.461, 24.073], [4.671, 9.713, 22.492], [1.173, 1.743, 22.686], [9.745, 1.635, 19.139], [1.042, 4.172, 20.474], [4.672, 4.464, 22.491], [6.422, 2.061, 24.502], [6.422, 9.752, 24.448], [4.672, 8.459, 24.075], [9.933, 5.639, 20.806], [8.171, 1.742, 22.685], [2.921, 0.625, 22.977], [2.906, 6.865, 19.213], [1.171, 6.991, 22.684], [4.685, 9.447, 20.353], [9.92, 5.876, 22.977], [4.672, 3.21, 24.075], [5.952, 0.017, 15.366], [4.625, 5.678, 18.896], [3.068, 5.633, 14.59], [1.134, 0.584, 18.908], [6.674, 1.784, 17.086], [9.257, 7.317, 15.689], [1.95, 2.8, 14.32], [7.786, 6.694, 15.971], [6.482, 6.943, 18.469], [5.631, 2.343, 15.32], [4.275, 8.248, 18.567], [1.468, 4.207, 17.415], [1.1, 1.009, 14.961], [9.359, 9.068, 15.677], [6.388, 8.893, 17.332], [5.927, 3.794, 12.792], [0.844, 4.437, 15.847], [8.298, 5.681, 18.824], [2.754, 5.802, 17.029], [1.23, 8.194, 18.77], [4.853, 0.308, 18.841], [4.449, 9.212, 16.439], [0.352, 3.314, 18.386], [0.94, 10.195, 16.558], [7.775, 10.343, 16.691]]}, "run_times": ["melt and quench of 2 cells with the learned potential PET-MAD, 64 runs (169 atoms): 2,076 to 7,426 s each on 4 vCPUs (AMD EPYC, Intel Xeon).", "r²SCAN relaxation, 126 runs (169 atoms): 527 to 4,284 s each on 16 vCPUs (AMD EPYC, Intel Xeon).", "HSE06 single point, 4 runs (169 atoms): 1,064 to 1,341 s each on 16 vCPUs (AMD EPYC, Intel Xeon).", "r²SCAN relaxation, with no result as it passed its time limit: 21,604 s on 16 vCPUs (Intel Xeon)."]}